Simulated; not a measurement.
{"formula": "YFeB2", "space_group": "Pnma", "property": "magnetic moments under pressure", "method": {"name": "r²SCAN, from cells of slightly less and more volume with the shape and atoms relaxed, at 0 K", "program": "dft", "known_error": "In our tests of r²SCAN on three strongly magnetic metals, the net moment's fall with pressure was within 12% of the measured one in two of them, but three times too small in YFe₂, and in 29 crystals whose d ln m/d ln V was 1 or more, another meta-GGA found no magnetic order in half, and typically differed by a factor of two in the rest."}, "notes": ["The remaining notes are on the crystal's structure and ground state.", "r²SCAN puts the magnetic metals Cr, Fe and Co too low in energy beside many of their compounds, so one that has been made can seem unstable, most of all where that element is among its competing phases.", "r²SCAN can give a metal moments that are too large, or that the real one lacks, and can choose the wrong order."], "structure": {"cell": {"a": 5.865, "b": 5.213, "c": 6.188}, "sites": [["Y", "4c", 0.0065, 0.25, 0.1551], ["Fe", "4c", 0.1791, 0.25, 0.6832], ["B", "8d", 0.1252, 0.5834, 0.4564]], "relaxed_in": "r²SCAN", "starting_structure": "a calculated one, made by putting other elements into a structure from the Materials Project or the Crystallography Open Database and relaxing it with the learned potential PET-OMat"}, "values": {"log_moment_slope_with_log_volume": 2.2, "hydrostatic_bulk_modulus_GPa": 133}, "ground_state": {"method": "r²SCAN", "program": "dft", "energy_above_hull_meV_per_atom": 61, "magnetic_order": "antiferromagnetic"}, "notes_on_the_results": {"notes": ["With 2% less and more volume (steps of 0.02 in ln V), and the shape and atoms relaxed, in the same magnetic order, the pressure changes by +2.78 and −2.55 GPa, which is a bulk modulus of 133 GPa. Each 1% of volume changes a by 0.35%, b by 0.27% and c by 0.38%.", "The integral of the spin density's size, which is 0.65 μB per atom, changes by −4.46% when squeezed and by +4.34% when stretched, so d ln m/d ln V is 2.20."]}, "run_times": {"this_property": ["r²SCAN relaxation in a fixed cell, 6 runs (16 atoms, 490 k-points, spin-polarised): from 42 s (1 step) to 95 s (4 steps) on 16 vCPUs, summing to 6.8 min."]}}